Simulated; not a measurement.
{"formula": "Pb2Pa2O7", "space_group": "Cmmm", "property": "Bader charges", "method": {"name": "r²SCAN, with Bader's analysis of the density", "program": "our DFT code", "known_error": "In our tests on over 100 crystals, our DFT code's and VASP's mean charges of an element differed by 0.01 e in the median, and by about 0.3 e at most, in perchlorates, where our DFT code's match a calculation with all the electrons."}, "notes": ["A Bader charge is not an oxidation state: in a salt it's usually smaller, and in an alloy it also counts how the atoms share the space.", "Our own script averages the atoms' charges, and gives any maximum of the density on a bond between two like atoms of a non-metal or metalloid to those atoms.", "The values leave out spin–orbit coupling.", "The remaining notes are on the crystal's structure and ground state.", "Few compounds of Pa have been made, so a missing competing phase is likelier than usual.", "Where empty 5f levels set the gap, that in r²SCAN can be far narrower than a hybrid functional's, and we haven't tested it against measurement."], "values": {"mean_charges_e": {"Pb": 1.4, "Pa": 2.96, "O": -1.25}, "mean_basin_volumes_Å3": {"Pb": 21.7, "Pa": 15.8, "O": 13.6}}, "structure": {"cell": {"a": 7.245, "b": 8.267, "c": 5.686}, "sites": [["Pb", "4g", 0.2512, 0, 0], ["Pa", "4j", 0, 0.232, 0.5], ["O", "2c", 0.5, 0, 0.5], ["O", "4k", 0, 0, 0.2648], ["O", "8m", 0.25, 0.25, 0.2734]], "relaxed_in": "r²SCAN", "starting_structure": "a calculated one from the Alexandria database"}, "ground_state": {"method": "r²SCAN", "program": "our DFT code", "energy_above_hull_meV_per_atom": 25, "magnetic_order": "none"}, "run_times": {"this_property": ["Our DFT code, r²SCAN single point with Bader charges (11 atoms, 240 k-points): 38 s on 4 vCPUs (Intel Xeon)."]}}